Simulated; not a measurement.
{"formula": "NaLiSnF6", "space_group": "P-31c", "property": "spin–orbit splittings at the band edges", "method": {"name": "r²SCAN with spin–orbit coupling", "program": "dft", "known_error": "In our tests on 11 semiconductors with no atom heavier than tellurium, r²SCAN's split-off energies were typically 5% under the measured ones (in Carrier and Wei, arXiv:cond-mat/0403409), while its gaps are usually too narrow, and its spin splittings have had only one test against measurement (Sakano et al., arXiv:1205.3005)."}, "notes": ["The bands, and so the gap, were made self-consistent with spin–orbit coupling, with no atom moved.", "The crystal has an inversion, which with time reversal keeps every level twofold, so no band's spins are split.", "Coordinates of k are in the reciprocal axes of the conventional cell.", "The remaining notes are on the crystal's structure and ground state.", "The gap of a halide in r²SCAN is typically 25 to 35% too narrow, by our tests."], "structure": {"cell": {"a": 5.239, "c": 9.75}, "sites": [["Na", "2b", 0, 0, 0], ["Li", "2c", "1/3", "2/3", 0.25], ["Sn", "2d", "2/3", "1/3", 0.25], ["F", "12i", 0.0078, 0.362, 0.6392]], "relaxed_in": "r²SCAN", "starting_structure": "a calculated one from the Alexandria database"}, "values": {"r²SCAN_gap_without_the_coupling_eV": 6.44, "r²SCAN_gap_with_the_coupling_eV": 6.45, "valence_top_at": "near k = (0.61, −0.22, 0.44)", "conduction_bottom_at": "Γ", "valence_spin_splitting_meV": 0, "valence_spin_splitting_coefficient_α_eV_Å": 0, "conduction_spin_splitting_meV": 0, "conduction_spin_splitting_coefficient_α_eV_Å": 0}, "ground_state": {"method": "r²SCAN", "program": "dft", "energy_above_hull_meV_per_atom": 17, "magnetic_order": "none"}, "notes_on_the_results": {"notes": ["Without the coupling, neither edge is a threefold level that lies clear of the other bands, so no split-off energy is given."]}, "run_times": {"this_property": ["r²SCAN+SOC single point with band energies (18 atoms, 48 k-points, with a search for the band edges over many further k-points): 25 s on 16 vCPUs (Intel Xeon)."]}}